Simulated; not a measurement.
{"material": "amorphous Ti₂Y₂O₇ on Si", "family": "amorphous insulators on silicon, germanium and other cubic channels", "design": {"channel": "Si", "host": "Ti", "guest": "Y", "share": 0.5, "nitrogen": 0}, "what": "one cell of amorphous Ti₂Y₂O₇", "formula": "Ti18Y18O63", "method": "Quenched from the melt with the learned potential PET-MAD, which also gave the vibrations, and relaxed with its cell in r²SCAN (our DFT code). The gap with vibrations is from one snapshot, so its difference from the gap at rest is noisy. A gap is at Γ. It passes over one filled level for every 20 anions, and up to as many empty ones that are spread over fewer than ten atoms. The optical permittivity is from r²SCAN in VASP.", "check_against_measurements": {"summary": "This method failed its check, against internal photoemission from one group on 12 channels and photoemission from seven groups on silicon. Between channels, a change in the insulator's conduction edge over the channel's valence edge was 0.68 eV off (root mean square), where 0.5 was allowed and predicting no change gives 0.70. A change of insulator was 0.69 eV off for electrons, against 0.64, and 0.87 for holes, against 0.92. Without silica, both were about twice as far off as predicting no change. Against internal photoemission, the conduction edges of insulators other than silica lay 0.5 eV too low on silicon, on average, and 0.5 eV too high on germanium. Barriers for holes were 0.7 eV too high on average, and Al₂O₃'s and HfO₂'s on silicon 0.9 to 2.3 eV too high. Nine of the alloy channels weren't compared, SiGe among them. The channel's gap, which the barrier for electrons subtracts, is unchecked, as are the density, the permittivity and the bonds.", "properties": {}}, "caveats": ["By our own rule, a cell is partly crystallised if its cations' strongest Bragg peak is over half a perfect crystal's. Glassy ones have 0.15 to 0.4 of it, and some lie between.", "The hybrid's gaps of these glasses can miss those of real films by about 2 eV either way. Silica's is 9.9 eV against a measured 8.9 (Afanas'ev and Stesmans, 2000)."], "quench_ps": 13.8, "partly_crystallised": false, "density_g_cm3": 4.357, "optical_permittivity_zz": 4.173, "gap_ev": {"r2scan": 3.567, "hse06": 4.796, "dielectric_dependent_pbe0": 5.466, "dielectric_dependent_pbe0_with_vibrations": 5.253}, "cations": {"Ti": {"anions_around": 5.389, "median_bond_angstrom": 1.904}, "Y": {"anions_around": 7.111, "median_bond_angstrom": 2.317}}, "largest_force_left_ev_angstrom": 0.048, "structure_from_learned_potential": {"lattice_angstrom": [[11.065, 0.0, 0.0], [0.0, 11.065, 0.0], [0.0, 0.0, 11.065]], "sites_fractional": [["Ti", 0.9626, 0.1996, 0.6231], ["Ti", 0.7191, 0.6002, 0.6494], ["Ti", 0.7292, 0.7419, 0.918], ["Y", 0.901, 0.8822, 0.1778], ["Y", 0.7668, 0.6788, 0.3898], ["O", 0.5203, 0.5247, 0.9588], ["O", 0.3258, 0.3938, 0.9662], ["Ti", 0.4441, 0.3075, 0.0885], ["O", 0.0693, 0.7391, 0.3809], ["O", 0.3233, 0.0477, 0.6727], ["O", 0.0715, 0.0124, 0.2129], ["O", 0.5718, 0.6174, 0.3213], ["O", 0.3816, 0.961, 0.1475], ["Ti", 0.9226, 0.3516, 0.1001], ["O", 0.2898, 0.8054, 0.6705], ["O", 0.546, 0.5262, 0.6531], ["O", 0.8139, 0.6103, 0.9427], ["O", 0.8317, 0.452, 0.2113], ["Y", 0.1608, 0.9635, 0.7774], ["O", 0.2543, 0.1411, 0.0192], ["Y", 0.3094, 0.3646, 0.3302], ["O", 0.8571, 0.6826, 0.5912], ["Ti", 0.9027, 0.9995, 0.8734], ["O", 0.8061, 0.1347, 0.8817], ["Y", 0.0161, 0.6577, 0.9469], ["O", 0.1877, 0.5318, 0.3296], ["Y", 0.4713, 0.7201, 0.667], ["Y", 0.007, 0.5961, 0.2378], ["O", 0.3122, 0.7646, 0.3151], ["O", 0.6351, 0.3204, 0.7925], ["O", 0.3007, 0.9218, 0.9252], ["O", 0.4188, 0.2193, 0.2235], ["O", 0.4434, 0.2565, 0.6483], ["O", 0.794, 0.2133, 0.6553], ["O", 0.3945, 0.4632, 0.1698], ["Y", 0.7816, 0.084, 0.3621], ["Y", 0.118, 0.1185, 0.3952], ["O", 0.803, 0.4795, 0.7232], ["O", 0.3454, 0.5984, 0.7788], ["O", 0.6547, 0.7205, 0.7703], ["Y", 0.9824, 0.4956, 0.6159], ["O", 0.8392, 0.6974, 0.2112], ["O", 0.7474, 0.2803, 0.4018], ["O", 0.2518, 0.3427, 0.7398], ["Ti", 0.5438, 0.5274, 0.4708], ["Ti", 0.2066, 0.6627, 0.4208], ["Y", 0.4455, 0.4088, 0.7907], ["O", 0.4785, 0.1852, 0.9692], ["Ti", 0.2013, 0.6624, 0.7337], ["O", 0.6046, 0.099, 0.4449], ["O", 0.4865, 0.3824, 0.4345], ["Ti", 0.3867, 0.0373, 0.9985], ["O", 0.8037, 0.3507, 0.9848], ["O", 0.56, 0.9643, 0.0014], ["O", 0.7091, 0.4979, 0.4975], ["O", 0.1142, 0.1456, 0.6695], ["O", 0.4185, 0.7232, 0.0881], ["Y", 0.9567, 0.8683, 0.5369], ["Y", 0.4637, 0.0466, 0.3234], ["Y", 0.6179, 0.2624, 0.5591], ["O", 0.8367, 0.8816, 0.3792], ["O", 0.0284, 0.2452, 0.021], ["O", 0.2988, 0.0401, 0.4143], ["O", 0.981, 0.3189, 0.5071], ["O", 0.1014, 0.7746, 0.8128], ["Ti", 0.3039, 0.9407, 0.551], ["Y", 0.2401, 0.8121, 0.1092], ["Ti", 0.8738, 0.3672, 0.3642], ["O", 0.0496, 0.7614, 0.1138], ["O", 0.0856, 0.5409, 0.7966], ["O", 0.4503, 0.8693, 0.498], ["O", 0.9733, 0.3201, 0.7551], ["O", 0.9395, 0.2576, 0.2544], ["O", 0.1484, 0.6166, 0.5794], ["O", 0.3916, 0.6284, 0.4854], ["O", 0.2355, 0.266, 0.4848], ["O", 0.8444, 0.8592, 0.9532], ["O", 0.177, 0.2326, 0.2379], ["Ti", 0.3694, 0.5544, 0.0321], ["Ti", 0.4668, 0.7494, 0.3789], ["Ti", 0.7929, 0.3102, 0.8002], ["Y", 0.1324, 0.3672, 0.8906], ["O", 0.557, 0.8626, 0.2742], ["O", 0.9415, 0.0795, 0.4895], ["O", 0.2206, 0.6285, 0.0134], ["O", 0.0223, 0.4791, 0.0603], ["O", 0.9442, 0.965, 0.7215], ["O", 0.045, 0.0155, 0.9438], ["Ti", 0.1209, 0.141, 0.1142], ["Ti", 0.2825, 0.2213, 0.6355], ["O", 0.9285, 0.5267, 0.4101], ["Ti", 0.5308, 0.8403, 0.1108], ["O", 0.1389, 0.9296, 0.5428], ["Y", 0.6737, 0.1504, 0.0255], ["Y", 0.6804, 0.5129, 0.0812], ["O", 0.6165, 0.7085, 0.5267], ["O", 0.768, 0.0462, 0.1676], ["O", 0.6044, 0.3267, 0.1095], ["O", 0.646, 0.7295, 0.0574]]}, "structure_after_r2scan": {"lattice_angstrom": [[11.285, 0.141, -0.453], [0.141, 10.822, 0.39], [-0.453, 0.39, 10.863]], "sites_fractional": [["Ti", 0.9604, 0.1782, 0.6348], ["Ti", 0.7183, 0.5956, 0.6535], ["Ti", 0.7393, 0.7448, 0.9156], ["Y", 0.9229, 0.88, 0.2026], ["Y", 0.7596, 0.6827, 0.3908], ["O", 0.52, 0.4963, 0.969], ["O", 0.3162, 0.4058, 0.965], ["Ti", 0.4603, 0.3351, 0.0913], ["O", 0.0581, 0.7492, 0.3722], ["O", 0.3286, 0.0477, 0.6842], ["O", 0.0779, 0.0134, 0.2321], ["O", 0.5554, 0.6278, 0.3242], ["O", 0.3115, 0.014, 0.1457], ["Ti", 0.9458, 0.3327, 0.1085], ["O", 0.2929, 0.8048, 0.6829], ["O", 0.5497, 0.5183, 0.6624], ["O", 0.8262, 0.6083, 0.9439], ["O", 0.8475, 0.4471, 0.2039], ["Y", 0.1704, 0.9667, 0.7774], ["O", 0.2303, 0.1577, 0.9573], ["Y", 0.3068, 0.3737, 0.3155], ["O", 0.8548, 0.6746, 0.5987], ["Ti", 0.9291, 0.0044, 0.8954], ["O", 0.8168, 0.1251, 0.8985], ["Y", 0.0206, 0.6574, 0.933], ["O", 0.1819, 0.5423, 0.3272], ["Y", 0.47, 0.7126, 0.6707], ["Y", 0.9948, 0.5888, 0.2366], ["O", 0.2988, 0.7753, 0.3058], ["O", 0.6431, 0.2973, 0.8249], ["O", 0.3124, 0.9285, 0.925], ["O", 0.421, 0.2355, 0.2204], ["O", 0.4483, 0.2553, 0.6428], ["O", 0.7881, 0.214, 0.6571], ["O", 0.3895, 0.4829, 0.1587], ["Y", 0.7734, 0.0771, 0.3584], ["Y", 0.1037, 0.1404, 0.4055], ["O", 0.8093, 0.4669, 0.7339], ["O", 0.3557, 0.5904, 0.7943], ["O", 0.658, 0.7186, 0.7689], ["Y", 0.9815, 0.4881, 0.6196], ["O", 0.8326, 0.7066, 0.2143], ["O", 0.7415, 0.2799, 0.3934], ["O", 0.2581, 0.3323, 0.7394], ["Ti", 0.5389, 0.5271, 0.4763], ["Ti", 0.2009, 0.6721, 0.4161], ["Y", 0.4496, 0.386, 0.7974], ["O", 0.4659, 0.2125, 0.9672], ["Ti", 0.2025, 0.6601, 0.7393], ["O", 0.6005, 0.0911, 0.4346], ["O", 0.4843, 0.3851, 0.4271], ["Ti", 0.3672, 0.0643, 0.9928], ["O", 0.8192, 0.3416, 0.9911], ["O", 0.5377, 0.9793, 0.0256], ["O", 0.7025, 0.4949, 0.507], ["O", 0.1235, 0.1473, 0.6432], ["O", 0.4138, 0.7356, 0.0782], ["Y", 0.9712, 0.8571, 0.5502], ["Y", 0.4441, 0.0498, 0.3223], ["Y", 0.6133, 0.2483, 0.5453], ["O", 0.837, 0.8749, 0.3915], ["O", 0.0267, 0.2145, 0.03], ["O", 0.3016, 0.0799, 0.4337], ["O", 0.9722, 0.3121, 0.5153], ["O", 0.0792, 0.7802, 0.7664], ["Ti", 0.3042, 0.9512, 0.5558], ["Y", 0.2292, 0.823, 0.0954], ["Ti", 0.8696, 0.3628, 0.3692], ["O", 0.0513, 0.7441, 0.111], ["O", 0.0895, 0.5328, 0.7959], ["O", 0.4376, 0.8743, 0.4962], ["O", 0.9795, 0.2929, 0.7655], ["O", 0.9507, 0.2488, 0.2777], ["O", 0.1509, 0.6202, 0.5802], ["O", 0.3863, 0.6297, 0.4882], ["O", 0.2228, 0.3, 0.4774], ["O", 0.8568, 0.8578, 0.9364], ["O", 0.1842, 0.2334, 0.226], ["Ti", 0.3634, 0.5661, 0.9985], ["Ti", 0.4559, 0.7541, 0.3778], ["Ti", 0.7977, 0.2964, 0.8039], ["Y", 0.1388, 0.341, 0.8945], ["O", 0.5351, 0.871, 0.2685], ["O", 0.9328, 0.0709, 0.4957], ["O", 0.2209, 0.6621, 0.964], ["O", 0.0371, 0.4652, 0.0656], ["O", 0.9618, 0.0058, 0.7363], ["O", 0.0761, 0.9725, 0.9762], ["Ti", 0.1496, 0.1168, 0.1218], ["Ti", 0.2868, 0.227, 0.6253], ["O", 0.9145, 0.5277, 0.4145], ["Ti", 0.5396, 0.8263, 0.1064], ["O", 0.1429, 0.9363, 0.5311], ["Y", 0.668, 0.1526, 0.0162], ["Y", 0.701, 0.4906, 0.0603], ["O", 0.609, 0.709, 0.5279], ["O", 0.7806, 0.0376, 0.1648], ["O", 0.6226, 0.313, 0.1231], ["O", 0.6449, 0.7199, 0.0409]]}, "run_times": ["r²SCAN and HSE06 on the channel's crystal in our DFT code (8 atoms): 26 s on 16 vCPUs (Intel Xeon).", "melt, quench and vibrations of the glass with PET-MAD, 6 runs (99 atoms): 2,020 to 2,360 s each on 4 vCPUs (AMD EPYC).", "r²SCAN relaxation of the glass in our DFT code, 6 runs (99 atoms): 101 to 805 s each on 16 vCPUs (AMD EPYC, Intel Xeon).", "levels of the glass in our DFT code, once with HSE06 and twice with dielectric-dependent PBE0, 6 runs (99 atoms): 215 to 1,195 s each on 16 vCPUs (AMD EPYC, Intel Xeon).", "melt and quench of the insulator on the channel with PET-MAD, 10 runs (214 atoms): 1,303 to 2,255 s each on 16 vCPUs (AMD EPYC).", "r²SCAN relaxation of the stack in our DFT code, 10 runs (214 atoms): 120 to 254 s each on 16 vCPUs (AMD EPYC, Intel Xeon)."]}